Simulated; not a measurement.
{"conductor": "NiAl (CsCl type)", "space_group": "Pm-3m (221)", "shape": "a free-standing (110) film", "atoms_in_the_bare_cut's_repeat": "AlNi", "nominal_thickness_nm_at_r²SCAN's_lattice": 0.2, "series": ["The (110) films of NiAl (CsCl type)"], "about": "The ballistic conductance counts the channels that are open along the current, with the atoms at rest. It's the most that this perfect periodic structure could pass, with ideal contacts, and isn't a resistivity: a real line conducts far less once it's longer than a mean free path, and roughness can scatter its surface's states most.", "method": "Plane-wave PAW DFT in VASP, in r²SCAN, PBEsol and RPBE, at 450 eV, with the datasets Al and Ni, about 15 Å of vacuum and no dipole correction. The structure is r²SCAN's, and in PBEsol and RPBE it's scaled evenly to that method's own bulk volume, without being relaxed again. The self-consistent run, which gives the work function, has a Gaussian smearing of 0.06 eV, and k-points that span 60 Å or more. In its fixed potential we took the bands and their slopes at 648 k-points in r²SCAN, on a mesh that is 3 times as fine near the Fermi level. Our own script then continued each level linearly across its cell of that mesh, found the chemical potential at 300 K, and averaged the number of open channels over the electrons' energies. The bulk's values are calculated likewise, along the same direction. The nominal thickness is that of a layer that holds the conductor's atoms at the bulk's mean volume for an atom. The excess energy is at 0 K, over as much of the bulk crystal as its atoms make. 1 fΩ m² is 10⁻¹⁵ Ω m², and one quantum is 77.5 µS.", "structure_found_by": "It's a flat cut through the crystal. It keeps r²SCAN's bulk lattice along its plane, in the shortest repeat. PBEsol relaxed all its atoms, both as cut and from a shaken start with no symmetry. The shaken one ended no lower, to within 3 meV, so r²SCAN then relaxed the other. Longer repeats and other packings weren't searched, so it needn't be the lowest form, and a real film might reconstruct or break up. r²SCAN's relaxation has 0.1 eV of smearing, and k-points that span 40 Å or more. With those it also tried a start with parallel moments. No moment of 0.1 μB stayed that lowers the cell by 3 meV, so the final runs start with no spin.", "tests": "Our sums gave free electrons' exact conductance within 1% in one, two and three dimensions, but they can miscount at a node or a small gap, usually upwards, unless the mesh there is very fine. Several metals' bulk conductances are within about 1% of those that a second code, our DFT code, gave by another method, and CoSi's and CuAl2's within 3%. A finer mesh moved most tested bulks' by at most about 1%. In seven films, of Cu, Ru, Mo, NiAl, MoP, CoSi and NbAs, a cutoff of 600 eV, 5 Å more vacuum, denser k-points or a finer mesh for the bands moved r²SCAN's conductance by at most 1.1%, its excess energy by 0.4% and its work function by 0.03 eV (0.7%). ", "lab_check": "The conductance hasn't been checked against measurements. The work functions missed our check, on 24 clean faces of ten elements, in films of 1.5 nm or more, against Derry, Kern and Worth's recommended values (as arXiv:1902.07811 quotes them). On average r²SCAN's were 0.28 eV (5.9%) off, PBEsol's 0.20 eV (4.2%) and RPBE's 0.41 eV (8.7%), mostly too low, where our mark was 5%. Their changes between faces were 38 to 43% off, against a mark of 35%, though about 89% had the right sign.", "results": {"r²SCAN": {"ballistic_conductance_along": {"[001]": {"in_quanta_of_2e2_over_h_per_nm_of_width": 2.19, "per_area_of_the_cross_section_per_fOhm_m2": 0.838, "the_bulk's_per_fOhm_m2": 0.988, "over_the_bulk's": 0.849, "quanta_with_the_chemical_potential_shifted_by_eV": {"-0.2": 2.6, "-0.1": 2.28, "+0.1": 2.14, "+0.2": 2.25}, "conductivity_over_the_bulk's_if_all_states_had_one_lifetime": 0.445}, "[1-10]": {"in_quanta_of_2e2_over_h_per_nm_of_width": 4.15, "per_area_of_the_cross_section_per_fOhm_m2": 1.59, "the_bulk's_per_fOhm_m2": 1.03, "over_the_bulk's": 1.54, "quanta_with_the_chemical_potential_shifted_by_eV": {"-0.2": 3.49, "-0.1": 4.14, "+0.1": 4.29, "+0.2": 4.43}, "conductivity_over_the_bulk's_if_all_states_had_one_lifetime": 1.9}}, "density_of_states_at_the_chemical_potential_per_eV_and_atom_of_the_conductor": 0.493, "the_bulk's_density_of_states": 0.391, "work_function_eV": 4.82, "excess_energy_eV_per_atom": 1.338, "excess_energy_per_nominal_surface_J_m2": 1.85}, "PBEsol": {"lengths_scaled_by": 1.0003, "ballistic_conductance_along": {"[001]": {"in_quanta_of_2e2_over_h_per_nm_of_width": 2.39, "per_area_of_the_cross_section_per_fOhm_m2": 0.913, "the_bulk's_per_fOhm_m2": 0.995, "over_the_bulk's": 0.918, "quanta_with_the_chemical_potential_shifted_by_eV": {"-0.2": 2.69, "-0.1": 2.48, "+0.1": 2.33, "+0.2": 2.38}, "conductivity_over_the_bulk's_if_all_states_had_one_lifetime": 0.497}, "[1-10]": {"in_quanta_of_2e2_over_h_per_nm_of_width": 4.28, "per_area_of_the_cross_section_per_fOhm_m2": 1.64, "the_bulk's_per_fOhm_m2": 1.03, "over_the_bulk's": 1.59, "quanta_with_the_chemical_potential_shifted_by_eV": {"-0.2": 3.31, "-0.1": 4.21, "+0.1": 4.22, "+0.2": 4.35}, "conductivity_over_the_bulk's_if_all_states_had_one_lifetime": 1.9}}, "density_of_states_at_the_chemical_potential_per_eV_and_atom_of_the_conductor": 0.532, "the_bulk's_density_of_states": 0.401, "work_function_eV": 4.83, "excess_energy_eV_per_atom": 1.362, "excess_energy_per_nominal_surface_J_m2": 1.88}, "RPBE": {"lengths_scaled_by": 1.0186, "ballistic_conductance_along": {"[001]": {"in_quanta_of_2e2_over_h_per_nm_of_width": 2.29, "per_area_of_the_cross_section_per_fOhm_m2": 0.861, "the_bulk's_per_fOhm_m2": 0.966, "over_the_bulk's": 0.892, "quanta_with_the_chemical_potential_shifted_by_eV": {"-0.2": 3.06, "-0.1": 2.39, "+0.1": 2.24, "+0.2": 2.32}, "conductivity_over_the_bulk's_if_all_states_had_one_lifetime": 0.482}, "[1-10]": {"in_quanta_of_2e2_over_h_per_nm_of_width": 4.25, "per_area_of_the_cross_section_per_fOhm_m2": 1.6, "the_bulk's_per_fOhm_m2": 0.997, "over_the_bulk's": 1.6, "quanta_with_the_chemical_potential_shifted_by_eV": {"-0.2": 3.19, "-0.1": 4.06, "+0.1": 4.27, "+0.2": 4.35}, "conductivity_over_the_bulk's_if_all_states_had_one_lifetime": 1.93}}, "density_of_states_at_the_chemical_potential_per_eV_and_atom_of_the_conductor": 0.552, "the_bulk's_density_of_states": 0.425, "work_function_eV": 4.59, "excess_energy_eV_per_atom": 1.102, "excess_energy_per_nominal_surface_J_m2": 1.47}}, "agreement_on_the_conductance_per_area": {"[001]": {"range_across_methods_as_percent_of_their_mean": 9, "it_is": "below the bulk's in every method"}, "[1-10]": {"range_across_methods_as_percent_of_their_mean": 3, "it_is": "above the bulk's in every method"}}, "inside_the_film": {"about": "In r²SCAN. The shares of the conductance along [001] weigh each state by its projections on the atoms' spheres, which favour d orbitals.", "layers": 1, "percent_of_the_conductance_by_layer_from_the_top": [["AlNi", 100.0]]}, "structure_in_r²SCAN": {"repeat_A": [[2.8616, 0.0, 0.0], [0.0, 4.0469, 0.0]], "currents'_directions": {"[001]": [1.0, 0.0, 0.0], "[1-10]": [0.0, 1.0, 0.0]}, "atoms_A": [["Al", 1.431, 2.023, 7.5], ["Ni", 0.0, 0.0, 7.5]]}, "run_times": ["r²SCAN relaxation of a bulk crystal, in VASP, 2 runs (2 atoms): 11 to 27 s each on 16 vCPUs (AMD EPYC).", "r²SCAN bands of a bulk crystal, in VASP (2 atoms): 209 s on 16 vCPUs (AMD EPYC).", "PBEsol relaxation of a bulk crystal, in VASP, 2 runs (2 atoms): 7 to 8 s each on 16 vCPUs (AMD EPYC).", "PBEsol bands of a bulk crystal, in VASP (2 atoms): 84 s on 16 vCPUs (AMD EPYC).", "RPBE relaxation of a bulk crystal, in VASP, 2 runs (2 atoms): 8 to 10 s each on 16 vCPUs (AMD EPYC).", "RPBE bands of a bulk crystal, in VASP (2 atoms): 85 s on 16 vCPUs (AMD EPYC).", "PBEsol relaxation of a film, in VASP, 2 runs (2 atoms): 9 to 26 s each on 16 vCPUs (AMD EPYC).", "r²SCAN relaxation of a film, in VASP (2 atoms): 35 s on 16 vCPUs (AMD EPYC).", "r²SCAN single point of a film, in VASP (2 atoms): 82 s on 16 vCPUs (Intel Xeon).", "r²SCAN bands of a film, in VASP (2 atoms): 294 s on 16 vCPUs (AMD EPYC).", "r²SCAN single point of a bulk crystal, in VASP (2 atoms): 75 s on 16 vCPUs (AMD EPYC).", "PBEsol bands of a film, in VASP (2 atoms): 175 s on 16 vCPUs (AMD EPYC).", "PBEsol single point of a bulk crystal, in VASP (2 atoms): 38 s on 16 vCPUs (AMD EPYC).", "RPBE bands of a film, in VASP (2 atoms): 93 s on 16 vCPUs (AMD EPYC).", "RPBE single point of a bulk crystal, in VASP (2 atoms): 42 s on 16 vCPUs (AMD EPYC)."]}